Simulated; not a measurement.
{"material": "amorphous SiO₂/largely crystalline HfO₂ with an oxide layer of 50% Ga and 50% Sn, at 3.6×10¹⁴ cations/cm²", "family": "thinner and thicker dipole layers between amorphous silica and largely crystalline hafnia", "design": {"dopant": "Sn", "codopant": "Ga", "share": 50, "cations": 4}, "added_cations_1e14_per_cm2": {"Ga": 1.81, "Sn": 1.81}, "method": "Learned potentials made this structure. NEP89 quenched the two films, and PET-MAD relaxed them, and then, with every mass set to 25 u, melted the middle of the stack at 5000 K, held it at 3200 K for 4.5 ps, cooled it to 1400 K in 9 ps and then to 100 K, and relaxed it. r²SCAN at 500 eV (PAW, Γ point, dipole correction) then relaxed it for up to 12 steps, towards 0.12 eV/Å. Atoms tagged 0 stayed where the potentials put them, and those tagged 2 moved as one body. The undoped stacks' and crystalline oxides' values were calculated beforehand in the DFT code, with the same PAW files. A threshold shift is the vacuum step of a blank, which is the same stack with a layer of HfO₂, less this stack's. The blank's layer has as many cations as this one. What HSE06 adds to the blank is taken from a blank with eight. No cell was tested for whether bonds still join the silica to the hafnia.", "check_against_measurements": "At this dose the method failed its check. With La, Al and Y, mean shifts from the blank were 0.165 V off, where predicting no shift gives 0.166, though the three came out in the measured order. From the stack with no layer, which wasn't the check's zero, they were 0.05 V off. The measured values were interpolated or scaled from other doses, and the other elements and quantities are unchecked at this one. No measured shift was compared for Ga. No measured shift was compared for Sn.", "limits": "There is no silicon channel, gate metal or fixed charge, and the layer was put at the interface by hand. The potentials have no explicit long-range electrostatics. PET-MAD's energies favour large dipoles more than r²SCAN's do, so it probably exaggerates differences between layers. The slab's free faces can set its gap. The melt's height is fixed by an assumed volume for each oxide, which the added thickness mostly repeats.", "note": "This is one small glass. Its step scatters from glass to glass by 0.6 to 1.2 V, depending on the layer, so only the mean of many is a prediction. A state's shares are as the DFT code divides it among the atoms, and another division would give other shares.", "zero_of_the_shifts": "The blank only adds HfO₂ to HfO₂, which should shift nothing, yet its vacuum step lies 0.21 ± 0.05 V from that of the stack with no layer, for an unknown cause. So the zero of these shifts is unsure by about that much, and those from the blank were mostly more negative than the measured ones.", "threshold_shift_of_all_cells_V": {"mean": 0.028, "standard_error": 0.079, "cells": 119, "mean_from_the_stack_with_no_layer": 0.277}, "r2SCAN": {"vacuum_step_hafnia_less_silica_eV": -1.548, "slab_gap_eV": 3.361, "highest_filled_state_shares": {"Si": 0.0, "O": 0.95, "Hf": 0.03, "Ga": 0.01, "Sn": 0.0}, "lowest_empty_state_shares": {"Si": 0.02, "O": 0.54, "Hf": 0.1, "Ga": 0.01, "Sn": 0.33}, "threshold_shift_V": 0.946, "largest_force_left_eV_per_angstrom": 0.069, "dopants": {"Ga": {"effective_coordination_number": 3.78, "oxygen_bond_angstrom": 1.846, "share_of_its_oxygens_on_Si": 0.0, "share_of_its_oxygens_on_Hf": 0.88}, "Sn": {"effective_coordination_number": 4.47, "oxygen_bond_angstrom": 1.981, "share_of_its_oxygens_on_Si": 0.44, "share_of_its_oxygens_on_Hf": 0.67}}, "Si_O_Si_bridges": 43, "oxygens_on_one_Si": 10, "O_O_bonds": 0}, "structure_from_the_learned_potentials": {"cell_angstrom": [10.5, 10.5, 28.0], "elements": "Si Si O O O O O Si O O Si O O O Si O O O Si O O Si Si O O O O Si O O O O Si O Si O Si O Si O O O O O Si O Si Si Si O O Si Si O O O O O O Si O O O O O Si O Si Si O Si O O O O Hf O Hf Hf Hf O O O O O O Hf Hf Hf O O O Hf Hf Hf O O O O O Hf O O O O Hf Hf O O Hf O Hf O O O Hf Hf O O O Hf Hf O O Hf O Hf Hf O Hf O Hf O O O O O O O O O O O O O Ga Sn O O O O Sn O Ga O", "tags": "00011101010000001100100100011011000111101101111110000000010110110001011022212212211211211212211211212222111122221212121212111122212211111111222211111111111", "positions_angstrom": [[7.484, 8.54, 6.318], [7.099, 0.85, 6.307], [1.597, 6.34, 5.976], [5.152, 0.66, 12.113], [5.577, 4.775, 12.288], [7.86, 0.547, 11.792], [4.735, 9.194, 8.985], [2.943, 8.737, 12.003], [6.748, 2.186, 5.44], [9.075, 10.408, 14.864], [2.865, 2.581, 6.443], [6.34, 3.605, 7.551], [8.898, 7.745, 6.365], [1.711, 3.65, 6.006], [1.023, 4.974, 6.618], [5.766, 0.5, 7.206], [3.078, 5.292, 12.726], [6.408, 2.623, 11.008], [5.43, 6.338, 6.082], [4.28, 2.982, 5.803], [9.945, 1.964, 11.33], [6.027, 9.98, 8.457], [9.657, 0.68, 8.137], [8.801, 0.495, 17.558], [5.428, 6.012, 7.697], [2.886, 7.628, 7.933], [1.308, 4.886, 8.22], [4.581, 5.131, 13.503], [1.349, 6.111, 10.64], [9.919, 5.189, 6.426], [6.499, 0.34, 9.718], [0.37, 2.498, 14.154], [6.574, 5.019, 8.334], [10.076, 2.051, 8.931], [5.82, 3.424, 6.01], [1.628, 3.104, 10.251], [6.434, 1.021, 11.176], [2.973, 2.335, 12.558], [1.7, 6.092, 12.226], [6.456, 7.503, 5.652], [3.557, 1.32, 10.223], [9.97, 4.499, 9.978], [7.07, 8.876, 7.866], [1.796, 7.683, 12.621], [5.614, 4.014, 10.874], [6.515, 4.939, 9.913], [2.308, 0.278, 15.594], [3.573, 1.049, 11.832], [9.338, 0.426, 11.086], [3.097, 2.569, 8.043], [2.08, 8.963, 5.847], [1.762, 10.338, 6.677], [2.645, 7.499, 6.328], [8.332, 1.097, 7.327], [2.472, 10.2, 8.121], [7.482, 9.965, 5.506], [10.321, 6.966, 8.376], [2.807, 8.509, 10.386], [4.007, 6.961, 5.639], [0.457, 5.688, 9.35], [2.609, 10.307, 12.141], [2.395, 1.121, 5.922], [9.357, 10.344, 9.527], [4.163, 3.854, 10.152], [0.201, 0.15, 7.006], [9.241, 6.435, 7.255], [7.943, 5.784, 7.946], [0.021, 2.953, 10.153], [3.154, 8.936, 8.855], [10.171, 9.827, 11.903], [3.085, 2.75, 9.636], [5.884, 4.93, 5.354], [5.453, 4.149, 20.629], [5.455, 7.65, 20.623], [7.98, 0.656, 20.824], [0.157, 7.525, 18.413], [7.978, 7.654, 20.82], [4.196, 0.649, 22.207], [5.147, 0.612, 18.575], [9.446, 4.152, 22.219], [2.726, 7.646, 20.814], [4.221, 8.468, 12.932], [1.295, 2.491, 19.048], [0.206, 0.662, 20.625], [4.284, 3.749, 14.352], [6.629, 5.893, 19.046], [4.198, 4.147, 22.212], [7.822, 2.373, 17.261], [4.758, 8.358, 14.896], [5.486, 2.401, 22.586], [9.609, 2.887, 17.982], [0.202, 4.149, 20.636], [9.446, 7.652, 22.208], [2.796, 5.882, 17.133], [0.222, 0.867, 18.412], [3.047, 2.395, 22.641], [4.097, 5.966, 18.783], [1.842, 4.804, 15.563], [0.238, 9.404, 22.57], [6.632, 2.372, 19.032], [1.615, 9.4, 21.102], [0.204, 7.648, 20.625], [2.73, 0.652, 20.816], [3.048, 9.397, 22.628], [1.063, 7.061, 16.634], [2.052, 3.432, 13.941], [7.91, 6.001, 17.367], [5.96, 1.254, 16.662], [8.297, 5.907, 22.64], [9.45, 0.653, 22.21], [5.457, 0.659, 20.627], [1.61, 2.399, 21.115], [6.465, 9.233, 15.2], [5.486, 9.4, 22.574], [6.83, 4.214, 17.168], [6.862, 5.902, 21.112], [5.324, 4.252, 18.568], [7.978, 4.153, 20.832], [2.812, 1.872, 15.285], [3.048, 5.902, 22.638], [7.661, 9.381, 16.778], [6.865, 9.404, 21.111], [0.818, 9.381, 18.934], [3.913, 7.462, 16.68], [5.104, 7.735, 18.449], [4.175, 2.339, 18.156], [4.195, 7.647, 22.202], [1.61, 5.897, 21.114], [8.299, 9.403, 22.638], [0.149, 6.006, 15.092], [0.237, 5.904, 22.586], [6.862, 2.403, 21.117], [4.984, 6.357, 14.405], [6.566, 7.506, 17.038], [6.668, 9.57, 18.631], [1.437, 10.138, 14.419], [4.095, 9.463, 18.648], [9.072, 5.314, 15.886], [9.866, 7.542, 14.181], [9.45, 5.766, 18.644], [8.298, 2.402, 22.646], [5.486, 5.901, 22.579], [0.238, 2.399, 22.589], [2.727, 4.148, 20.83], [9.04, 7.998, 17.308], [9.392, 1.689, 14.656], [4.496, 2.596, 16.08], [4.19, 4.426, 16.846], [1.451, 5.719, 18.817], [3.684, 9.955, 15.642], [8.036, 2.556, 15.325], [10.32, 9.336, 13.768], [0.701, 5.214, 13.172], [0.138, 4.185, 18.781], [1.361, 0.513, 16.878]]}, "structure_after_r2SCAN": {"cell_angstrom": [10.5, 10.5, 28.0], "elements": "Si Si O O O O O Si O O Si O O O Si O O O Si O O Si Si O O O O Si O O O O Si O Si O Si O Si O O O O O Si O Si Si Si O O Si Si O O O O O O Si O O O O O Si O Si Si O Si O O O O Hf O Hf Hf Hf O O O O O O Hf Hf Hf O O O Hf Hf Hf O O O O O Hf O O O O Hf Hf O O Hf O Hf O O O Hf Hf O O O Hf Hf O O Hf O Hf Hf O Hf O Hf O O O O O O O O O O O O O Ga Sn O O O O Sn O Ga O", "tags": "00011101010000001100100100011011000111101101111110000000010110110001011022212212211211211212211211212222111122221212121212111122212211111111222211111111111", "positions_angstrom": [[7.484, 8.54, 6.318], [7.099, 0.85, 6.307], [1.597, 6.34, 5.976], [5.094, 0.643, 12.098], [5.502, 4.777, 12.283], [7.823, 0.55, 11.805], [4.735, 9.194, 8.985], [2.852, 8.737, 12.011], [6.748, 2.186, 5.44], [8.982, 10.372, 14.842], [2.865, 2.581, 6.443], [6.34, 3.605, 7.551], [8.898, 7.745, 6.365], [1.711, 3.65, 6.006], [1.023, 4.974, 6.618], [5.766, 0.5, 7.206], [2.992, 5.322, 12.718], [6.363, 2.618, 11.034], [5.43, 6.338, 6.082], [4.28, 2.982, 5.803], [9.873, 2.009, 11.315], [6.027, 9.98, 8.457], [9.657, 0.68, 8.137], [8.519, 0.553, 17.457], [5.428, 6.012, 7.697], [2.886, 7.628, 7.933], [1.308, 4.886, 8.22], [4.484, 5.118, 13.484], [1.35, 6.114, 10.595], [9.919, 5.189, 6.426], [6.485, 0.349, 9.718], [0.205, 2.44, 14.058], [6.574, 5.019, 8.334], [10.076, 2.051, 8.931], [5.82, 3.424, 6.01], [1.597, 3.117, 10.243], [6.391, 1.014, 11.184], [2.888, 2.333, 12.509], [1.625, 6.094, 12.188], [6.456, 7.503, 5.652], [3.505, 1.303, 10.21], [9.942, 4.516, 9.955], [7.07, 8.876, 7.866], [1.68, 7.683, 12.579], [5.579, 4.011, 10.873], [6.496, 4.926, 9.914], [2.182, 0.226, 15.587], [3.516, 1.039, 11.817], [9.298, 0.461, 11.082], [3.097, 2.569, 8.043], [2.08, 8.963, 5.847], [1.762, 10.338, 6.677], [2.645, 7.499, 6.328], [8.332, 1.097, 7.327], [2.472, 10.2, 8.121], [7.482, 9.965, 5.506], [10.321, 6.966, 8.376], [2.788, 8.531, 10.387], [4.007, 6.961, 5.639], [0.443, 5.689, 9.332], [2.542, 10.311, 12.157], [2.395, 1.121, 5.922], [9.34, 10.353, 9.531], [4.131, 3.847, 10.15], [0.201, 0.15, 7.006], [9.241, 6.435, 7.255], [7.943, 5.784, 7.946], [-0.011, 2.973, 10.144], [3.154, 8.936, 8.855], [10.162, 9.905, 11.92], [3.054, 2.744, 9.634], [5.884, 4.93, 5.354], [5.105, 4.192, 20.488], [5.107, 7.692, 20.482], [7.633, 0.698, 20.682], [-0.173, 7.549, 18.258], [7.63, 7.696, 20.679], [3.849, 0.692, 22.066], [4.833, 0.576, 18.442], [9.098, 4.194, 22.077], [2.379, 7.689, 20.672], [4.098, 8.442, 12.975], [0.979, 2.543, 18.913], [-0.142, 0.705, 20.484], [4.143, 3.722, 14.294], [6.294, 5.977, 18.868], [3.85, 4.19, 22.071], [7.539, 2.424, 17.111], [4.66, 8.323, 14.916], [5.138, 2.444, 22.445], [9.338, 2.938, 17.791], [-0.146, 4.192, 20.494], [9.099, 7.695, 22.066], [2.474, 5.863, 17.032], [-0.06, 0.912, 18.271], [2.699, 2.438, 22.5], [3.76, 5.962, 18.682], [1.56, 4.752, 15.474], [-0.11, 9.446, 22.428], [6.328, 2.442, 18.894], [1.267, 9.442, 20.961], [-0.144, 7.691, 20.484], [2.383, 0.695, 20.675], [2.7, 9.44, 22.486], [0.723, 7.019, 16.492], [1.874, 3.394, 13.854], [7.575, 6.069, 17.163], [5.752, 1.272, 16.554], [7.949, 5.95, 22.499], [9.102, 0.696, 22.069], [5.109, 0.702, 20.486], [1.263, 2.442, 20.974], [6.321, 9.336, 15.018], [5.138, 9.443, 22.433], [6.538, 4.249, 17.015], [6.515, 5.944, 20.971], [5.036, 4.269, 18.43], [7.63, 4.195, 20.691], [2.624, 1.82, 15.175], [2.7, 5.945, 22.497], [7.408, 9.471, 16.643], [6.517, 9.446, 20.969], [0.479, 9.405, 18.785], [3.56, 7.446, 16.578], [4.771, 7.725, 18.327], [3.879, 2.306, 18.012], [3.847, 7.689, 22.061], [1.262, 5.939, 20.973], [7.951, 9.445, 22.497], [-0.13, 5.945, 14.945], [-0.111, 5.947, 22.445], [6.514, 2.446, 20.976], [4.912, 6.323, 14.408], [6.166, 7.58, 16.795], [6.359, 9.592, 18.489], [1.411, 9.885, 14.461], [3.774, 9.442, 18.604], [8.72, 5.367, 15.691], [9.686, 7.502, 14.002], [9.099, 5.79, 18.456], [7.951, 2.444, 22.505], [5.138, 5.943, 22.438], [-0.11, 2.442, 22.448], [2.379, 4.191, 20.688], [8.698, 8.022, 17.176], [9.203, 1.659, 14.547], [4.273, 2.584, 15.987], [3.884, 4.416, 16.748], [1.106, 5.77, 18.71], [3.614, 10.001, 15.74], [7.826, 2.515, 15.177], [10.227, 9.301, 13.748], [0.584, 5.177, 13.049], [-0.197, 4.237, 18.639], [1.139, 0.546, 16.779]]}, "run_times": ["melt and quench of 2 cells with the learned potential PET-MAD, 64 runs (155 atoms): 1,915 to 4,981 s each on 4 vCPUs (AMD EPYC, Intel Xeon).", "r²SCAN relaxation, 128 runs (155 atoms): 108 to 999 s each on 16 vCPUs (AMD EPYC, Intel Xeon).", "HSE06 single point, 4 runs (155 atoms): 549 to 798 s each on 16 vCPUs (AMD EPYC, Intel Xeon)."]}